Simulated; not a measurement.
{"material": "amorphous Si₉₁Mg₉ oxynitride with 82% N", "nominal_atomic_percent": {"Mg": 3.82, "N": 47.17, "O": 10.36, "Si": 38.65}, "how_its_cells_were_made": "The learned potential PET-MAD-S 1.6 cooled 6 melts of about 100 atoms (starting temperature 3600 to 4200 K) at 80 to 93 K/ps, with its pressure corrected to DFT's, to 45% of their starting temperature, and then to 300 K in a few ps. VASP, in r²SCAN+rVV10 without spin, then relaxed each glass's atoms and volume at 0 K. Springs kept the hot anions from pairing. So fast a quench leaves more disorder than a real glass has, and the composition may really crystallise or unmix.", "cell": "Number 6 of 6. One cell's values scatter about the glass's.", "atoms_in_the_cell": {"Mg": 4, "N": 46, "O": 11, "Si": 38}, "structure": {"method": "A learned potential's quench, last relaxed in r²SCAN+rVV10 by our DFT code.", "cubic_cell_side_angstrom": 10.536, "positions_angstrom": {"Mg": [[8.17, 9.8, 4.62], [3.07, 4.75, 8.44], [1.2, 5.19, 0.8], [10.37, 0.88, 10.44]], "N": [[6.43, 1.73, 2.19], [10.28, 4.3, 2.01], [3.79, 6.33, 9.5], [6.11, 5.8, 5.26], [9.8, 7.63, 8.52], [9.66, 3.57, 4.92], [10.1, 2.91, 10.1], [5.42, 4.31, 2.77], [10.33, 9.55, 0.83], [3.28, 6.49, 4.72], [6.89, 3.55, 8.83], [8.44, 1.28, 4.17], [0.49, 7.01, 0.11], [7.19, 9.04, 7.87], [5.8, 0.9, 8.74], [1.03, 5.13, 8.95], [8.13, 7.74, 0.55], [2.08, 0.45, 2.47], [7.72, 3.99, 3.57], [4.8, 10.1, 6.46], [3.69, 2.37, 2.45], [1.42, 8.06, 2.74], [0.8, 7.9, 5.39], [9.41, 1.58, 1.91], [2.49, 9.08, 0.49], [9.29, 9.59, 6.36], [8.67, 6.96, 5.98], [7.77, 3.59, 0.91], [8.84, 5.37, 9.73], [2.84, 9.28, 4.46], [4.38, 0.15, 0.92], [5.08, 7.73, 1.08], [7.09, 6.68, 3.07], [3.66, 4.78, 6.52], [3.02, 1.33, 5.06], [4.32, 9.14, 9.08], [9.48, 3.74, 7.57], [0.13, 10.27, 4.1], [4.8, 7.43, 7.05], [3.15, 1.16, 7.9], [6.61, 8.61, 5.15], [4.09, 3.12, 9.52], [0.86, 5.25, 5.87], [7.87, 9.77, 2.38], [6.23, 5.67, 0.39], [1.87, 1.33, 10.43]], "O": [[2.1, 7.65, 8.11], [1.25, 10.48, 6.61], [8.1, 10.36, 10.19], [2.69, 4.15, 3.87], [3.39, 5.16, 1.36], [1.25, 2.67, 6.65], [0.87, 2.29, 3.71], [9.84, 6.1, 3.86], [8.3, 1.26, 8.1], [4.97, 0.2, 3.69], [7.32, 2.8, 6.22]], "Si": [[3.99, 10.41, 4.95], [5.9, 8.76, 6.65], [4.56, 6.14, 5.95], [6.75, 3.37, 2.19], [4.43, 0.01, 8.06], [5.56, 2.54, 9.02], [4.22, 9.04, 0.32], [2.94, 1.92, 9.38], [10.09, 4.26, 9.1], [9.27, 6.98, 10.07], [2.42, 1.81, 3.5], [4.87, 1.05, 2.29], [4.57, 6.16, 0.39], [0.25, 9.55, 5.71], [8.65, 9.35, 0.95], [10.15, 1.26, 3.49], [6.74, 7.1, 1.39], [2.61, 0.21, 0.9], [9.56, 4.56, 3.48], [7.89, 0.88, 2.5], [3.75, 7.63, 8.43], [7.37, 4.64, 10.18], [2.51, 5.06, 5.31], [8.05, 2.83, 7.7], [1.55, 9.68, 3.33], [9.46, 3.14, 1.08], [2.12, 1.3, 6.51], [0.08, 3.78, 6.29], [7.25, 7.13, 4.88], [7.38, 0.03, 8.72], [8.15, 2.82, 4.84], [2.22, 7.72, 4.34], [6.43, 5.25, 3.71], [10.27, 6.58, 5.38], [0.87, 6.89, 8.87], [3.77, 4.07, 2.6], [1.0, 8.38, 1.05], [8.75, 8.29, 7.24]]}}, "density": {"method": "The volume that VASP's r²SCAN+rVV10 gave after the learned potential's quench.", "known_error": "It was 4% from the measured density (root mean square) in 45 oxide glasses and dense films.", "g_per_cm3": 2.82}, "thermal_conductivity": {"method": "Calculated by the harmonic theory of Allen and Feldman, in r²SCAN+rVV10 without spin, by our plane-wave PAW DFT code. That relaxed the cell's atoms again at its volume, to 0.003 eV/Å, and found its force constants by perturbation theory, at 500 eV and Γ. They were interpolated to 4×4×4 wavevectors, with the long-ranged forces of the Born charges. A mode's diffusivity sums its couplings to the others by the heat flux, and we gave that sum's delta function a Gaussian's standard deviation of 1.7 meV, which is four spacings of the lower half of the modes. The modes have Bose–Einstein statistics, and the structure is frozen at every temperature. Anharmonicity, the long free paths of sound waves, any electrons' heat and a film's interfaces are left out.", "known_error": "It usually reads low, and it failed its check on films. For about 55 bulk oxide glasses at room temperature, it gave a median 0.8 of the measured value, and 0.65 to 1.1 for eight in ten. About a quarter of those were measured as diffusivities, which we multiplied by our own heat capacities. For 19 oxide and nitride films the median was 0.8 too, but that range was 0.5 to 1.6, and it predicted the changes between one laboratory's films no better than assuming none. In–Zn and In–Ga–Zn oxides read 0.45 to 0.75, and no oxide of Hf or Zr could be checked. Other temperatures are nearly unchecked, and the cold values can be much lower still, as Si₃N₄'s was at 100 K.", "cautions": ["Some of these results are doubtful; see the notes after them."], "at_300_k_w_per_m_k": 1.23, "along_x_y_and_z_at_300_k_w_per_m_k": [1.24, 1.26, 1.17], "by_temperature_w_per_m_k": {"100 K": 0.467, "150 K": 0.743, "200 K": 0.952, "250 K": 1.11, "300 K": 1.23, "400 K": 1.38, "500 K": 1.48, "600 K": 1.55}, "notes_on_the_results": {"cautions": ["In this cell, halving or doubling the Gaussian changes the value at 100 K by 15%."]}}, "dielectric_response": {"method": "Perturbation theory in r²SCAN+rVV10 by our DFT code, on a shifted 2×2×2 mesh, with the ions' part from the harmonic modes at Γ. One soft mode can dominate that part in a cell.", "known_error": "These weren't themselves checked against measurements. In 356 oxide cells both constants were a median 2% above those of a method in VASP, whose static constant erred by about 25% against measured oxides. That one was 1.6 to 1.8 times too high for five of nine films with much La or Zr, and only 0.4 to 0.6 of the four highest measured constants, those of Nb₂O₅, SrTa₂O₆, LaLuO₃ and a bismuth borate.", "electronic_dielectric_constant": 3.61, "static_dielectric_constant": 7.35, "mean_born_charges_e": {"Mg": 2.11, "N": -2.33, "O": -2.01, "Si": 3.18}}, "run_times": ["r²SCAN+rVV10 relaxation, perturbation theory with a field and Allen–Feldman sums in our DFT code (99 atoms): 321 s on 16 vCPUs (AMD EPYC)."]}